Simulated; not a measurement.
{"formula": "ZrTiNi2Cu2Al2", "space_group": "P-4m2", "property": "Bader charges", "method": {"name": "r²SCAN, with Bader's analysis of the density", "program": "our DFT code", "known_error": "In our tests on over 100 crystals, our DFT code's and VASP's mean charges of an element differed by 0.01 e in the median, and by about 0.3 e at most, in perchlorates, where our DFT code's match a calculation with all the electrons."}, "notes": ["Sites are numbered by element in the order of the structure's list, and are given only where an element's atoms differ by 0.05 e or more.", "A Bader charge is not an oxidation state: in a salt it's usually smaller, and in an alloy it also counts how the atoms share the space.", "Our own script averages the atoms' charges, and gives any maximum of the density on a bond between two like atoms of a non-metal or metalloid to those atoms.", "Electrons between the atoms, as in an electride, count as an atom's unless the density has a maximum there."], "values": {"mean_charges_e": {"Zr": 1.48, "Ti": 1.38, "Ni": -1.5, "Cu": -1.1, "Al": 1.18}, "charges_of_unlike_sites_e": {"Al1": 0.88, "Al2": 1.47}, "mean_basin_volumes_Å3": {"Zr": 13.3, "Ti": 9.8, "Ni": 17.6, "Cu": 16.2, "Al": 9.4}}, "structure": {"cell": {"a": 4.252, "c": 6.059}, "sites": [["Zr", "1a", 0, 0, 0], ["Ti", "1c", 0.5, 0.5, 0.5], ["Ni", "2g", 0, 0.5, 0.2662], ["Cu", "2g", 0, 0.5, 0.7305], ["Al", "1b", 0.5, 0.5, 0], ["Al", "1d", 0, 0, 0.5]], "relaxed_in": "r²SCAN", "starting_structure": "a calculated one from the Open Quantum Materials Database"}, "ground_state": {"method": "r²SCAN", "program": "our DFT code", "energy_above_hull_meV_per_atom": 20, "magnetic_order": "none"}, "run_times": {"this_property": ["Our DFT code, r²SCAN single point with Bader charges (8 atoms, 768 k-points): 57 s on 4 vCPUs (Intel Xeon)."]}}